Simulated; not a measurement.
{"formula": "CaSn2O5", "space_group": "Cmcm", "property": "relaxed structure and formation energy", "method": {"name": "r²SCAN", "program": "dft", "known_error": "On oxides and halides in our tests, it missed measured formation enthalpies by 0.07 eV per atom and volumes by 1% on average. Its competing phases and elements may have used any of our builds. Put on one zero, their energies agreed within 0.13 meV per atom in nine of ten, but about one magnetic run in fifty ended in another state."}, "notes": ["A learned potential took the relaxation's first steps, and DFT finished it. No distortion of lower symmetry was looked for, except any that an order of spins or orbitals brings, so the crystal may be unstable against one.", "The values with spin–orbit coupling rest on a further run, with no atom moved. All the others leave it out.", "The hull is built from a list of measured and predicted phases of these elements, in the same method. Most of those were relaxed by a learned potential and then loosely by DFT, which in a few left the potential's cell as it was.", "A label such as O1 counts that element's sites, in the structure's order.", "The formation energy is relative to fcc Ca, grey Sn and O₂ molecules.", "The relaxed crystal is itself among the listed phases, one from the Materials Project.", "The gap of an oxide of Zn, Cd, In or tetravalent Sn in r²SCAN is often half the real one."], "values": {"formation_energy_eV_per_atom": -2.166, "energy_above_hull_meV_per_atom": 98, "cohesive_energy_eV_per_atom": 5.02, "band_gap_eV": 2.28, "gap_is_direct": false, "least_direct_gap_eV": 2.33, "density_g_per_cm3": 5.21, "volume_Å3_per_atom": 14.25, "magnetic_order": "none", "formation_energy_with_spin_orbit_eV_per_atom": -2.16, "band_gap_with_spin_orbit_eV": 2.28, "least_direct_gap_with_spin_orbit_eV": 2.33, "dimensions_of_bonding": 3, "is_polar": false, "nearest_neighbours_Å": {"Sn–O": 2.0, "Ca–O": 2.18}, "neighbours": {"Ca": "6 O (2 at 2.18, 2 at 2.30 and 2 at 2.45 Å)", "Sn": "6 O at 2.00 to 2.25 Å", "O1": "2 Sn at 2.12 Å and 2 Ca at 2.30 Å", "O2": "2 Sn at 2.00 and 2.06 Å and 1 Ca at 2.18 Å", "O3": "3 Sn (2 at 2.08 and 1 at 2.25 Å) and 1 Ca at 2.45 Å"}, "shortest_distances_of_other_pairs_Å": {"Sn–Sn": 3.15, "Ca–Sn": 3.39, "Ca–Ca": 3.95}, "lowest_mixture_of_other_formulas": [{"formula": "CaSnO3", "space_group": "Pnma", "share_of_atoms": 0.625, "formation_energy_eV_per_atom": -2.5, "structure_is_from": "the Materials Project"}, {"formula": "SnO2", "space_group": "P4_2/mnm", "share_of_atoms": 0.375, "formation_energy_eV_per_atom": -1.869, "structure_is_from": "the Materials Project"}], "energy_above_that_mixture_meV_per_atom": 98}, "structure": {"cell": {"a": 3.946, "b": 10.77, "c": 10.73}, "sites": [["Ca", "4c", 0, 0.1931, 0.25], ["Sn", "8f", 0, 0.1321, 0.5629], ["O", "4c", 0, 0.8034, 0.25], ["O", "8f", 0, 0.0475, 0.1088], ["O", "8f", 0, 0.3068, 0.0524]], "relaxed_in": "r²SCAN", "before_relaxation": {"source": "a calculated one from the Alexandria database", "space_group": "Cmcm", "cell": {"a": 4.005, "b": 10.93, "c": 10.839}, "sites": [["Ca", "4c", 0, 0.1928, 0.25], ["Sn", "8f", 0, 0.132, 0.5628], ["O", "4c", 0, 0.801, 0.25], ["O", "8f", 0, 0.0469, 0.1095], ["O", "8f", 0, 0.3055, 0.0531]]}}, "notes_on_the_results": {"notes": ["Through its 6 O, Ca shares edges with 6 Sn, and corners with 2 Ca (Ca–O–Ca 118°) and 2 Sn. Through its 6 O, Sn shares edges with 3 Ca and 3 Sn, and corners with 1 Ca and 3 Sn (Sn–O–Sn 142 to 143°).", "Another structure of this formula, one built by analogy in space group P-1, lies 29 meV per atom below the crystal. That structure has a formation energy of −2.195 eV per atom and 13.1 Å³ per atom, and is listed with 16 atoms in its primitive cell. On its own mesh of k-points, that structure's gap is 2.5 eV in r²SCAN.", "No moments survive from a start with parallel spins.", "The band gap is indirect, from a point near k = (0.52, 0, 0) to Γ. The least direct gap lies at Γ. Here k is in the reciprocal axes of the conventional cell."]}, "run_times": {"relaxation_and_ground_state": ["The learned potential PET-MAD, first guess at the structure, which DFT may not use (16 atoms): 14 s on 4 vCPUs (Intel Xeon).", "r²SCAN single point, 3 runs (16 atoms): from 8 s (24 k-points) to 13 s (180 k-points) on 4 vCPUs, summing to 32 s.", "r²SCAN relaxation (16 atoms, 48 k-points, 5 steps): 8 s on 16 vCPUs (Intel Xeon).", "r²SCAN single point with band energies (16 atoms, 48 k-points, bands at 83 k-points): 12 s on 16 vCPUs (AMD EPYC).", "r²SCAN single point with band energies (16 atoms, 48 k-points, bands at 11 k-points): 11 s on 4 vCPUs (AMD EPYC).", "r²SCAN+SOC single point with band energies (16 atoms, 24 k-points, bands at 12 k-points): 12 s on 16 vCPUs (AMD EPYC).", "Together these used 12 vCPU-minutes."]}}